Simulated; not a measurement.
{"formula": "YAgSi", "space_group": "P-62m", "property": "Bader charges", "method": {"name": "r²SCAN, with Bader's analysis of the density", "program": "our DFT code", "known_error": "In our tests on over 100 crystals, our DFT code's and VASP's mean charges of an element differed by 0.01 e in the median, and by about 0.3 e at most, in perchlorates, where our DFT code's match a calculation with all the electrons."}, "notes": ["Sites are numbered by element in the order of the structure's list, and are given only where an element's atoms differ by 0.05 e or more.", "A Bader charge is not an oxidation state: in a salt it's usually smaller, and in an alloy it also counts how the atoms share the space.", "Our own script averages the atoms' charges, and gives any maximum of the density on a bond between two like atoms of a non-metal or metalloid to those atoms.", "Electrons between the atoms, as in an electride, count as an atom's unless the density has a maximum there."], "values": {"mean_charges_e": {"Y": 1.67, "Ag": -0.52, "Si": -1.16}, "charges_of_unlike_sites_e": {"Si1": -0.8, "Si2": -1.34}, "mean_basin_volumes_Å3": {"Y": 15.6, "Ag": 21.0, "Si": 23.4}}, "structure": {"cell": {"a": 7.042, "c": 4.19}, "sites": [["Y", "3f", 0.4173, 0, 0], ["Ag", "3g", 0.7504, 0, 0.5], ["Si", "1a", 0, 0, 0], ["Si", "2d", "1/3", "2/3", 0.5]], "relaxed_in": "r²SCAN", "starting_structure": "a calculated one from the Materials Project"}, "ground_state": {"method": "r²SCAN", "program": "our DFT code", "energy_above_hull_meV_per_atom": 0, "magnetic_order": "none"}, "run_times": {"this_property": ["Our DFT code, r²SCAN single point with Bader charges (9 atoms, 588 k-points): 13 s on 4 vCPUs (AMD EPYC)."]}}